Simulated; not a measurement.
{"formula": "HfZr3O8", "space_group": "P1", "property": "point defect", "of": {"defect": "Mn on Hf's site"}, "method": {"name": "HSE06 supercell at one k-point, with the atoms relaxed from where r²SCAN left them after a search in PBEsol, and corrected for its size", "program": "VASP 6.6.1, with our DFT code for the band gap and the permittivities, and pydefect 0.10.1 for the correction", "known_error": "Twelve levels of V to Ni in five semiconductors, none an oxide or halide, lay 0.2 eV too near the valence band on average and up to 0.75; those tests had no relaxation in the hybrid."}, "notes": ["Charges from +3 to −3 were calculated, in a supercell of 96 atoms whose images lie 10.6 Å apart. There, at one mean-value k-point, away from Γ, VASP relaxed 69 defect structures with PBEsol, and then, with r²SCAN, the best at each charge that the defect held. A relaxation stops, often at its first step in the second functional, once it is predicted to gain under 4 meV more in the first or 8 meV in the second, and that gain is counted. One that runs out of steps may have up to 50 meV left. The size correction (after Kumagai and Oba) uses a static permittivity of 21 to 27 by axis.", "The remaining notes are on the crystal's structure and ground state.", "The gap in r²SCAN is typically 20 to 30% too narrow, by our tests."], "caution": "Some of these results are doubtful; see the notes after them.", "structure": {"cell": {"a": 5.062, "b": 5.088, "c": 5.276, "alpha": 89.92, "beta": 89.98, "gamma": 89.85}, "sites": [["Hf", "1a", 0, 0, 0], ["Zr", "1a", 0.0015, 0.4996, 0.5627], ["Zr", "1a", 0.534, 0.9992, 0.501], ["Zr", "1a", 0.5339, 0.4999, 0.0624], ["O", "1a", 0.1996, 0.8585, 0.6688], ["O", "1a", 0.2, 0.3551, 0.8999], ["O", "1a", 0.3337, 0.8597, 0.1672], ["O", "1a", 0.3392, 0.361, 0.4006], ["O", "1a", 0.732, 0.7508, 0.8025], ["O", "1a", 0.7329, 0.2495, 0.7626], ["O", "1a", 0.8059, 0.7519, 0.3005], ["O", "1a", 0.807, 0.2502, 0.261]], "relaxed_in": "r²SCAN", "starting_structure": "an ordered model of a disordered alloy, made by putting other elements into a structure from the Materials Project or the Crystallography Open Database and relaxing it with the learned potential PET-OMat"}, "values": {"stable_charges": null, "transition_levels": null}, "ground_state": {"method": "r²SCAN", "program": "our DFT code", "energy_above_hull_meV_per_atom": 18, "magnetic_order": "none"}, "notes_on_the_results": {"notes": ["VASP then relaxed the perfect cell and seven of the defect's structures in HSE06, on the same lattice. The perfect cell's atoms moved by up to 0.02 Å, which gained 0.04 eV, and the defect's structures were given the same moves beforehand. The valence-band top is the perfect cell's highest level, moved by r²SCAN's step from its k-point to the true top. The gap of 5.56 eV is HSE06's by our DFT code on r²SCAN's structure, plus the 0.02 eV by which relaxing widened it at the cell's k-point. These values leave out spin–orbit coupling, which hardly changes the ground state's gap.", "With r²SCAN, VASP also ran the states that are stable or nearly so in a larger supercell, of 192 atoms whose images lie 14.3 Å apart, but not every run there finished and came to rest. So they all keep the first cell's energies.", "Its levels in HSE06 aren't settled, since not every run finished soundly.", "Counting from the valence-band top, the study from r²SCAN's energies, in HSE06's gap of 5.54 eV on r²SCAN's structure, has (+3/+2) at 0.11 eV; (+2/+1) at 0.25 eV; (+1/0) at 0.90 eV; (0/−1) at 2.28 eV; (−1/−2) at 3.01 eV.", "These further numbers aren't settled. By HSE06's own states, at +1, 0, −1, −2 and −3, (+1/0) lies 0.89 eV above the valence-band top, (0/−1) lies 1.73 eV above the valence-band top and (−1/−2) lies 2.62 eV above the valence-band top."]}, "run_times": {"this_property": ["Our DFT code, r²SCAN single point (12 atoms, 72 k-points): 7 s on 4 vCPUs (AMD EPYC 9R45).", "Our DFT code, HSE06 single point with band energies (12 atoms, 36 k-points, bands at 8 k-points): 76 s on 16 vCPUs (AMD EPYC).", "Our DFT code, r²SCAN single point with band energies (12 atoms, 128 k-points, bands at 4 k-points): 14 s on 4 vCPUs (Intel Xeon 6975P-C).", "Our DFT code, r²SCAN DFPT Γ-point phonons, permittivity and Born charges with their ground state (12 atoms, 72 k-points, further k-points of its own for the field's response): 3.4 min on 4 vCPUs (Intel Xeon Platinum 8259CL).", "pydefect, finite-size charge corrections, 79 runs: 1 to 4 s each on 4 vCPUs, summing to 2.9 min.", "Its runs, timed or not, include those on the perfect crystal, and the semilocal search for the defect's structures."]}}